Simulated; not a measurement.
{"formula": "La2Ni4InAs3", "space_group": "P-4m2", "property": "Bader charges", "method": {"name": "r²SCAN, with Bader's analysis of the density", "program": "our DFT code", "known_error": "In our tests on over 100 crystals, our DFT code's and VASP's mean charges of an element differed by 0.01 e in the median, and by about 0.3 e at most, in perchlorates, where our DFT code's match a calculation with all the electrons."}, "notes": ["Sites are numbered by element in the order of the structure's list, and are given only where an element's atoms differ by 0.05 e or more.", "A Bader charge is not an oxidation state: in a salt it's usually smaller, and in an alloy it also counts how the atoms share the space.", "Our own script averages the atoms' charges, and gives any maximum of the density on a bond between two like atoms of a non-metal or metalloid to those atoms.", "Electrons between the atoms, as in an electride, count as an atom's unless the density has a maximum there."], "values": {"mean_charges_e": {"La": 1.54, "Ni": -0.24, "In": 0.2, "As": -0.76}, "charges_of_unlike_sites_e": {"Ni1": -0.11, "Ni2": -0.1, "Ni3": -0.38, "As1": -0.7, "As2": -0.8}, "mean_basin_volumes_Å3": {"La": 20.8, "Ni": 14.0, "In": 18.7, "As": 20.2}}, "structure": {"cell": {"a": 4.206, "c": 9.997}, "sites": [["La", "2g", 0, 0.5, 0.2336], ["Ni", "1a", 0, 0, 0], ["Ni", "1b", 0.5, 0.5, 0], ["Ni", "2g", 0, 0.5, 0.6402], ["In", "1c", 0.5, 0.5, 0.5], ["As", "1d", 0, 0, 0.5], ["As", "2g", 0, 0.5, 0.8765]], "relaxed_in": "r²SCAN", "starting_structure": "a calculated one from the Alexandria database"}, "ground_state": {"method": "r²SCAN", "program": "our DFT code", "energy_above_hull_meV_per_atom": 77, "magnetic_order": "none"}, "run_times": {"this_property": ["Our DFT code, r²SCAN single point with Bader charges (10 atoms, 486 k-points): 56 s on 4 vCPUs (AMD EPYC)."]}}